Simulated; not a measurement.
{"subject": "A step of wet etching: the Al–N bond of Al(NH₂)₂(NH₃)–NHAl(NH₂)₂(NH₃), attacked in water by H₂O₂, keeping its O–O bond, with 3 further water molecules", "context": "The cluster is a free molecule that stands for one site of AlN, with no lattice to hold it. A metal starts with at most four neighbours here, fewer than it has in many solids, and so may react far more easily than its film. Its levels include its uptake of water, which is taken to be fast, so they aren't like for like with a nonmetal's. It can take up only the case's own few waters, which it shares with any second metal, so it may still have too few. The etchant is met in peroxide baths. Clusters and etchants are crossed systematically, so this needn't be a workable etch, and one step's rate isn't a film's etch rate.", "cluster_smiles": "[NH2][Al]([NH2])(<-[NH3])[NH:2][Al:1]([NH2])([NH2])<-[NH3]", "etchant_smiles": "[OH:3]O", "numbered_atoms": "1 is the centre, 2 leaves it, and 3 or an atom like it attacks. Protons on N, O, S and halogens are free to move, so the names are of the starting forms.", "total_charge": 0, "method": {"search": "A learned potential (OrbMol-v2), with a correction for the solvent that we fitted to DFT, searched at random for the complexes, intermediates and saddles, with protons passing directly or by way of the other molecules. It kept only paths on which the named etchant breaks the named bond, though a water may bind the centre too, and which leave the cluster's other bonds whole. So an attack by another of the molecules, on another bond or on a capping group may be faster. It also left out structures with a further bridge to a metal, which can be much lower. Most of that search ran on a quicker network that we taught to copy the potential, which then refined the lowest. A second search tried more of the waters on each metal, and other ways of sharing them and their protons, at the minima and saddles of the likelier paths, and a third did so again at those that then seemed to decide the barrier. DFT converged those that seemed clearly lower, and ωB97M-V chose among them. B3LYP-D4 binds each of a metal's ligands about 10 kJ/mol more weakly than ωB97M-V. That, and its liking for H₃O⁺, were then allowed for in choosing those forms, the paths and the side wells. All structures are closed shells, so no path by way of radicals, or of the solid's own electrons and holes, was searched.", "structures_and_vibrations": "B3LYP-D4 in PySCF, in a C-PCM continuum of water with SMD's radii (but at least 2 Å for metals), then converged the lowest candidates, followed each saddle downhill to both its ends by relaxations in short steps, and gave the vibrations, by differences of its forces. Its basis is def2-SVP on H to F, and def2-TZVP on heavier atoms without the main groups' f functions, with diffuse functions on N, chalcogens and halogens. Every structure, vibration and energy here is from DFT or beyond. ", "energies": "Final energies are single points by PySCF, in the def2-TZVPD basis with density fitting, in SMD's continuum of water at 25 °C, with SMD18's radii for Br and I and at least 2 Å for each metal. Elements past Kr have def2's scalar-relativistic core potentials, and there is no other relativity, no spin–orbit coupling and no counterpoise correction. The second continuum is C-PCM, with 1.2 times the van der Waals radii (1.32 Å for H, and at least 2.4 Å for metals) and no surface tensions. The values in a vacuum are on the same structures. There most ions with two or more negative charges don't bind their last electrons, which only the basis holds in. CCSD(T) is a composite estimate of its basis limit in a vacuum, with ωB97M-V's solvation energy added: Hartree–Fock in quadruple zeta, MP2's correlation extrapolated from triple and quadruple zeta (both by PySCF), and Psi4's DLPNO-CCSD(T) less its local MP2 in triple zeta, with its normal cut-offs, but for a tight one on pairs and looser ones on triples. The bases are jun-cc-pV(n+d)Z for H, B to F and Al to Cl, cc-pwCVnZ for the d block, and aug-cc-pwCVnZ less its highest diffuse shell for the heavier p block, with core potentials from Cu on. The d block's outer cores and the heavier p block's d shells are correlated, and other cores are frozen. On 14 small reactions of ours, the local approximation was 0.014 eV (0.6% of their mean size) from canonical CCSD(T) on average, and at most 0.04 eV (3%), and bound every complex a little too weakly. ωB97M-V was repeated in def2-QZVPPD, as a check of the basis. Psi4 repeated ωB97M-V as a second code, with PCMSolver's IEF-PCM on the same spheres, in the median of five tilings. It began from PySCF's orbitals in a small basis, and took from PySCF SMD's surface tensions and any core potentials' integrals.", "charges_and_bond_orders": "Charges, Wiberg's bond orders (both in intrinsic atomic orbitals) and frontier levels are ωB97M-V's in SMD. Atoms are numbered by their lines in that point's own structure, and angles are in degrees.", "free_energies": "A free energy adds to each method's energy the zero-point and thermal terms of a rigid rotor and harmonic oscillator, with Grimme's free-rotor entropy for soft modes, at 1 mol/L. Each state is the lowest arrangement that was found for it, with no symmetry number or entropy of conformers, so values are for one bond. Changes of conformer and of hydrogen bonds, the moves of protons away from an intermediate's centre or within the reactants' and products' complexes, and a metal's uptake of water are all taken to be fast.", "barriers_and_rates": "The barrier is the largest rise in free energy along the path, from the separate reactants, their complex, or any intermediate that is reached before that rise's top. B3LYP-D4, with estimated thermal terms, judges which minima off the path are so reached. But where such a minimum seemed deep enough to raise the barrier, and its way in lay within about 30 kJ/mol of that top, ωB97M-V at 25 °C settles it for all methods. Every method's barrier is along the path that is lowest by ωB97M-V, which needn't be its own lowest. Rates are Eyring's, with no tunnelling or recrossing. The continuum is that of pure water at 25 °C at every temperature, which is a rough stand-in for a hot or concentrated bath, and its own entropy is counted in the energy. Bringing molecules together costs a gas's entropy here, so a barrier from the separate reactants probably grows too fast with temperature, by roughly 15 kJ/mol in 100 K, and these rates give no reliable activation energy."}, "known_errors": "These calculations missed their check against measurements, in every method. On 31 measured rates of molecules in water, ωB97M-V's barriers are 13 kJ/mol (17%) off on average, which is over a hundredfold in rate. It orders 49 of 53 clearly different pairs of molecules' rates rightly, but its differences are about as far off as the measured ones are large. Against 19 etch rates of Si, Ge and their compounds, each taken as one site's barrier, it's 27 kJ/mol (30%) off, and orders only 16 of 21 clear pairs rightly, so it doesn't predict selectivities. Its 22 activation energies are 30 kJ/mol (51%) too low on average. No molecule tested an oxidation, fluoride's attack on Si, or any bond of Si or Ge but Si–O, and nothing tested HfO₂, ZrO₂, a low-k film or any III–V compound but AlN. For metals, ωB97M-V's barriers are 15 kJ/mol (29%) too low on average for eight exchanges on dissolved Al and Ga. Against nine etch rates of metals' oxides they are 44 (54%) too low, and order only 8 of 14 clear pairs rightly. In our own tests, three new searches in place of the one, with an earlier and less thorough way of following them up, moved 102 barriers by 4 kJ/mol (6%) on average, 13 of them by over 10, and by at most 26. Converging and vibrating the structures again in a triple-zeta basis on every atom moved 21 smaller cases' barriers by 1.2 kJ/mol (1.4%) on average, and by at most 4. The forces leave out the grid's response. Adding it, on a finer grid, moved 34 structures' free energies by 0.3 kJ/mol on average (0.4% of a typical barrier), and by at most 3.", "separate_reactants": {"about": "The zero of every level is the cluster alone at 1 mol/L, and the etchant together with its waters at 1 mol/L, each in the continuum. The cluster's form has NH₂(Al) and NH₂(Al)(Al) in place of the named form's NH(Al)(Al) and NH₃(Al), since none was found that is clearly lower by ωB97M-V. Its metal has taken up no more water there, so the other levels include any that it then binds.", "cluster": {"centre": "Al6", "centre's_charge": 1.43, "centre's_neighbours": [{"atoms": "Al6–N5", "group": "NH₂(Al), which leaves", "length_ang": 1.919, "bond_order": 0.46, "charge": -1.05, "hydrogen_bonds_accepted": 0}, {"atoms": "Al6–N7", "group": "NH₂", "length_ang": 1.812, "bond_order": 0.75, "charge": -1.11, "hydrogen_bonds_accepted": 0, "angle_from_the_leaving_atom": 119}, {"atoms": "Al6–N8", "group": "NH₂", "length_ang": 1.807, "bond_order": 0.75, "charge": -1.11, "hydrogen_bonds_accepted": 0, "angle_from_the_leaving_atom": 107}, {"atoms": "Al6–N9", "group": "NH₃", "length_ang": 1.961, "bond_order": 0.4, "charge": -0.84, "hydrogen_bonds_accepted": 0, "angle_from_the_leaving_atom": 98}], "highest_filled_eV": -8.547, "lowest_empty_eV": 0.521}, "etchant_with_its_waters": {"molecules": "H₂O₂ + 3 H₂O", "highest_filled_eV": -10.452}}, "mechanism": "binding first: the metal takes a new group, beside its waters or in place of one, and the bond breaks afterwards", "lowest_path_found": [{"point": "the reactants' complex", "molecules": "Al₂H₂₂N₇O₃⁺ + HO₂⁻", "free_energy_at_25_C_kJ_per_mol": {"ωB97M-V": -219.6, "PBE0-D3(BJ)": -214.4, "r²SCAN-D4": -236.5, "LC-ωPBE-D3(BJ)": -227.1, "ωB97M-V in C-PCM": -185.3}, "energy_without_thermal_terms_by_ωB97M-V_kJ_per_mol": -327.0, "centre": "Al6", "centre's_charge": 1.38, "centre's_neighbours": [{"atoms": "Al6–N5", "group": "NH₂(Al), which leaves", "length_ang": 2.034, "bond_order": 0.4, "charge": -1.01, "hydrogen_bonds_accepted": 0}, {"atoms": "Al6–N7", "group": "NH₃", "length_ang": 2.112, "bond_order": 0.33, "charge": -0.79, "hydrogen_bonds_accepted": 0, "angle_from_the_leaving_atom": 172}, {"atoms": "Al6–N8", "group": "NH₃", "length_ang": 2.118, "bond_order": 0.33, "charge": -0.79, "hydrogen_bonds_accepted": 0, "angle_from_the_leaving_atom": 88}, {"atoms": "Al6–N9", "group": "NH₃", "length_ang": 2.078, "bond_order": 0.36, "charge": -0.81, "hydrogen_bonds_accepted": 0, "angle_from_the_leaving_atom": 89}, {"atoms": "Al6–O13", "group": "OH", "length_ang": 1.865, "bond_order": 0.5, "charge": -0.98, "hydrogen_bonds_accepted": 1, "angle_from_the_leaving_atom": 93}, {"atoms": "Al6–O14", "group": "OH", "length_ang": 1.844, "bond_order": 0.52, "charge": -0.97, "hydrogen_bonds_accepted": 1, "angle_from_the_leaving_atom": 98}]}, {"point": "saddle 1", "what": "Between the two ends of its descents, Al6–O11 forms.", "unstable_mode_per_cm": "99i", "that_mode_mostly_changes": ["Al6–O11"], "free_energy_at_25_C_kJ_per_mol": {"ωB97M-V": -182.9, "PBE0-D3(BJ)": -174.8, "r²SCAN-D4": -198.1, "LC-ωPBE-D3(BJ)": -189.0, "ωB97M-V in C-PCM": -150.2}, "energy_without_thermal_terms_by_ωB97M-V_kJ_per_mol": -289.2, "centre": "Al6", "centre's_charge": 1.39, "centre's_neighbours": [{"atoms": "Al6–N5", "group": "NH₂(Al), which leaves", "length_ang": 1.972, "bond_order": 0.45, "charge": -1.0, "hydrogen_bonds_accepted": 0}, {"atoms": "Al6–N7", "group": "NH₂", "length_ang": 1.904, "bond_order": 0.56, "charge": -1.04, "hydrogen_bonds_accepted": 1, "angle_from_the_leaving_atom": 92}, {"atoms": "Al6–N8", "group": "NH₃", "length_ang": 2.058, "bond_order": 0.36, "charge": -0.8, "hydrogen_bonds_accepted": 0, "angle_from_the_leaving_atom": 87}, {"atoms": "Al6–N9", "group": "NH₃", "length_ang": 2.052, "bond_order": 0.35, "charge": -0.81, "hydrogen_bonds_accepted": 0, "angle_from_the_leaving_atom": 155}, {"atoms": "Al6–O11", "group": "O(O)", "length_ang": 2.922, "bond_order": 0.1, "charge": -0.69, "hydrogen_bonds_accepted": 2, "angle_from_the_leaving_atom": 90}, {"atoms": "Al6–O14", "group": "OH", "length_ang": 1.809, "bond_order": 0.59, "charge": -1.0, "hydrogen_bonds_accepted": 0, "angle_from_the_leaving_atom": 104}]}, {"point": "intermediate 1", "what": "an intermediate with the bond whole, and a new group other than water on the metal", "molecules": "Al₂H₂₃N₇O₅", "free_energy_at_25_C_kJ_per_mol": {"ωB97M-V": -234.1, "PBE0-D3(BJ)": -219.7, "r²SCAN-D4": -247.8, "LC-ωPBE-D3(BJ)": -238.1, "ωB97M-V in C-PCM": -204.1}, "energy_without_thermal_terms_by_ωB97M-V_kJ_per_mol": -336.0, "centre": "Al6", "centre's_charge": 1.35, "centre's_neighbours": [{"atoms": "Al6–N5", "group": "NH₂(Al), which leaves", "length_ang": 2.016, "bond_order": 0.41, "charge": -0.99, "hydrogen_bonds_accepted": 0}, {"atoms": "Al6–N7", "group": "NH₃", "length_ang": 2.138, "bond_order": 0.31, "charge": -0.78, "hydrogen_bonds_accepted": 0, "angle_from_the_leaving_atom": 174}, {"atoms": "Al6–N8", "group": "NH₃", "length_ang": 2.082, "bond_order": 0.34, "charge": -0.79, "hydrogen_bonds_accepted": 0, "angle_from_the_leaving_atom": 89}, {"atoms": "Al6–N9", "group": "NH₂", "length_ang": 1.959, "bond_order": 0.5, "charge": -1.04, "hydrogen_bonds_accepted": 1, "angle_from_the_leaving_atom": 93}, {"atoms": "Al6–O11", "group": "O(O)", "length_ang": 1.962, "bond_order": 0.4, "charge": -0.61, "hydrogen_bonds_accepted": 1, "angle_from_the_leaving_atom": 93}, {"atoms": "Al6–O14", "group": "OH", "length_ang": 1.878, "bond_order": 0.5, "charge": -1.03, "hydrogen_bonds_accepted": 0, "angle_from_the_leaving_atom": 94}]}, {"point": "saddle 2", "what": "Between the two ends of its descents, Al6–N5 breaks.", "unstable_mode_per_cm": "161i", "that_mode_mostly_changes": ["N5–Al6"], "free_energy_at_25_C_kJ_per_mol": {"ωB97M-V": -189.1, "PBE0-D3(BJ)": -176.3, "r²SCAN-D4": -202.8, "LC-ωPBE-D3(BJ)": -191.0, "ωB97M-V in C-PCM": -162.1}, "energy_without_thermal_terms_by_ωB97M-V_kJ_per_mol": -281.6, "centre": "Al6", "centre's_charge": 1.39, "centre's_neighbours": [{"atoms": "Al6–N5", "group": "NH₂(Al), which leaves", "length_ang": 2.925, "bond_order": 0.11, "charge": -1.05, "hydrogen_bonds_accepted": 1}, {"atoms": "Al6–N7", "group": "NH₃", "length_ang": 2.035, "bond_order": 0.34, "charge": -0.81, "hydrogen_bonds_accepted": 0, "angle_from_the_leaving_atom": 70}, {"atoms": "Al6–N8", "group": "NH₃", "length_ang": 2.031, "bond_order": 0.37, "charge": -0.81, "hydrogen_bonds_accepted": 0, "angle_from_the_leaving_atom": 86}, {"atoms": "Al6–N9", "group": "NH₂", "length_ang": 1.918, "bond_order": 0.53, "charge": -1.05, "hydrogen_bonds_accepted": 1, "angle_from_the_leaving_atom": 79}, {"atoms": "Al6–O11", "group": "O(O)", "length_ang": 1.885, "bond_order": 0.47, "charge": -0.61, "hydrogen_bonds_accepted": 1, "angle_from_the_leaving_atom": 78}, {"atoms": "Al6–O14", "group": "OH", "length_ang": 1.805, "bond_order": 0.59, "charge": -1.0, "hydrogen_bonds_accepted": 0, "angle_from_the_leaving_atom": 174}]}, {"point": "the products' complex", "molecules": "AlH₁₂N₃O₄ + AlH₁₁N₄O", "free_energy_at_25_C_kJ_per_mol": {"ωB97M-V": -237.3, "PBE0-D3(BJ)": -223.1, "r²SCAN-D4": -251.0, "LC-ωPBE-D3(BJ)": -236.7, "ωB97M-V in C-PCM": -216.6}, "energy_without_thermal_terms_by_ωB97M-V_kJ_per_mol": -333.0, "centre": "Al6", "centre's_charge": 1.38, "centre's_neighbours": [{"atoms": "Al6–N5", "group": "NH₂(Al), which leaves", "length_ang": 4.61, "bond_order": 0, "charge": -1.05, "hydrogen_bonds_accepted": 1}, {"atoms": "Al6–N7", "group": "NH₃", "length_ang": 2.088, "bond_order": 0.33, "charge": -0.8, "hydrogen_bonds_accepted": 0}, {"atoms": "Al6–N8", "group": "NH₃", "length_ang": 2.081, "bond_order": 0.32, "charge": -0.8, "hydrogen_bonds_accepted": 0}, {"atoms": "Al6–N9", "group": "NH₃", "length_ang": 2.077, "bond_order": 0.34, "charge": -0.79, "hydrogen_bonds_accepted": 0}, {"atoms": "Al6–O10", "group": "O(O)", "length_ang": 1.924, "bond_order": 0.43, "charge": -0.61, "hydrogen_bonds_accepted": 1}, {"atoms": "Al6–O13", "group": "OH", "length_ang": 1.855, "bond_order": 0.51, "charge": -1.04, "hydrogen_bonds_accepted": 0}, {"atoms": "Al6–O14", "group": "OH", "length_ang": 1.858, "bond_order": 0.52, "charge": -1.03, "hydrogen_bonds_accepted": 0}]}], "barrier": {"at_25_C_kJ_per_mol": {"ωB97M-V": 53.1, "PBE0-D3(BJ)": 50.5, "r²SCAN-D4": 54.3, "LC-ωPBE-D3(BJ)": 56.5, "ωB97M-V in C-PCM": 42.0}, "range_over_the_methods_kJ_per_mol": 14.5, "that_range_as_percent_of_ωB97M-V's_barrier": 27, "by_ωB97M-V_it_runs": "from intermediate 2, a side well that is reached more easily than that top, to saddle 2", "its_parts_by_ωB97M-V_kJ_per_mol": {"energy_in_a_vacuum": 47.9, "the_continuum": 24.0, "zero_point_energy": -14.5, "thermal_enthalpy": 2.3, "minus_T_times_entropy": -6.6}, "the_same_rise_by_the_structures'_B3LYP-D4_kJ_per_mol": 56.2, "the_same_rise_in_repeats_kJ_per_mol": {"ωB97M-V/def2-QZVPPD": 50.7, "ωB97M-V by Psi4": 53.6}}, "rates": [{"celsius": 25, "barrier_by_ωB97M-V_kJ_per_mol": 53.1, "log10_of_the_rate_per_second_with_1_mol_per_L_of_etchant": {"ωB97M-V": 3.5, "PBE0-D3(BJ)": 4.0, "r²SCAN-D4": 3.3, "LC-ωPBE-D3(BJ)": 2.9, "ωB97M-V in C-PCM": 5.4}}, {"celsius": 80, "barrier_by_ωB97M-V_kJ_per_mol": 52.3, "log10_of_the_rate_per_second_with_1_mol_per_L_of_etchant": {"ωB97M-V": 5.1, "PBE0-D3(BJ)": 5.5, "r²SCAN-D4": 5.0, "LC-ωPBE-D3(BJ)": 4.6, "ωB97M-V in C-PCM": 6.7}}], "another_path": {"mechanism": "binding first: the metal takes a new group, beside its waters or in place of one, and the bond breaks afterwards", "points": ["the reactants' complex", "saddle 1", "intermediate 1", {"point": "saddle 3", "what": "Between the two ends of its descents, H29 moves from O10 to N9.", "unstable_mode_per_cm": "654i", "that_mode_mostly_changes": ["N9–H29", "O10–H29"], "free_energy_at_25_C_kJ_per_mol": {"ωB97M-V": -235.1, "PBE0-D3(BJ)": -223.9, "r²SCAN-D4": -254.2, "LC-ωPBE-D3(BJ)": -241.8, "ωB97M-V in C-PCM": -201.0}, "energy_without_thermal_terms_by_ωB97M-V_kJ_per_mol": -331.8, "note": "By ωB97M-V, with the thermal terms, it lies under a neighbouring minimum, and so is no barrier from that side.", "centre": "Al6", "centre's_charge": 1.35, "centre's_neighbours": [{"atoms": "Al6–N5", "group": "NH₂(Al), which leaves", "length_ang": 2.01, "bond_order": 0.42, "charge": -0.99, "hydrogen_bonds_accepted": 0}, {"atoms": "Al6–N7", "group": "NH₃", "length_ang": 2.118, "bond_order": 0.32, "charge": -0.78, "hydrogen_bonds_accepted": 0, "angle_from_the_leaving_atom": 174}, {"atoms": "Al6–N8", "group": "NH₃", "length_ang": 2.09, "bond_order": 0.33, "charge": -0.79, "hydrogen_bonds_accepted": 0, "angle_from_the_leaving_atom": 89}, {"atoms": "Al6–N9", "group": "NH₂", "length_ang": 1.983, "bond_order": 0.45, "charge": -0.98, "hydrogen_bonds_accepted": 1, "angle_from_the_leaving_atom": 93}, {"atoms": "Al6–O11", "group": "O(O)", "length_ang": 1.949, "bond_order": 0.41, "charge": -0.62, "hydrogen_bonds_accepted": 1, "angle_from_the_leaving_atom": 94}, {"atoms": "Al6–O14", "group": "OH", "length_ang": 1.874, "bond_order": 0.51, "charge": -1.03, "hydrogen_bonds_accepted": 0, "angle_from_the_leaving_atom": 94}], "other_changing_bonds": [{"atoms": "N9–H29", "length_ang": 1.379, "bond_order": 0.36}, {"atoms": "O10–H29", "length_ang": 1.143, "bond_order": 0.49}]}, {"point": "intermediate 2", "what": "an intermediate with the bond whole, and a new group other than water on the metal", "molecules": "Al₂H₂₃N₇O₅", "free_energy_at_25_C_kJ_per_mol": {"ωB97M-V": -242.2, "PBE0-D3(BJ)": -226.7, "r²SCAN-D4": -257.1, "LC-ωPBE-D3(BJ)": -247.4, "ωB97M-V in C-PCM": -196.1}, "energy_without_thermal_terms_by_ωB97M-V_kJ_per_mol": -353.5, "centre": "Al6", "centre's_charge": 1.37, "centre's_neighbours": [{"atoms": "Al6–N5", "group": "NH₂(Al), which leaves", "length_ang": 1.998, "bond_order": 0.44, "charge": -0.99, "hydrogen_bonds_accepted": 0}, {"atoms": "Al6–N7", "group": "NH₃", "length_ang": 2.114, "bond_order": 0.32, "charge": -0.78, "hydrogen_bonds_accepted": 0, "angle_from_the_leaving_atom": 175}, {"atoms": "Al6–N8", "group": "NH₃", "length_ang": 2.077, "bond_order": 0.34, "charge": -0.79, "hydrogen_bonds_accepted": 0, "angle_from_the_leaving_atom": 90}, {"atoms": "Al6–N9", "group": "NH₃", "length_ang": 2.058, "bond_order": 0.35, "charge": -0.82, "hydrogen_bonds_accepted": 0, "angle_from_the_leaving_atom": 93}, {"atoms": "Al6–O11", "group": "O(O)", "length_ang": 1.896, "bond_order": 0.46, "charge": -0.66, "hydrogen_bonds_accepted": 1, "angle_from_the_leaving_atom": 96}, {"atoms": "Al6–O14", "group": "OH", "length_ang": 1.869, "bond_order": 0.51, "charge": -1.03, "hydrogen_bonds_accepted": 0, "angle_from_the_leaving_atom": 94}]}, {"point": "saddle 4", "what": "Between the two ends of its descents, Al6–N5 breaks.", "unstable_mode_per_cm": "115i", "that_mode_mostly_changes": ["N5–Al6"], "free_energy_at_25_C_kJ_per_mol": {"ωB97M-V": -184.7, "PBE0-D3(BJ)": -171.5, "r²SCAN-D4": -199.4, "LC-ωPBE-D3(BJ)": -187.6, "ωB97M-V in C-PCM": -137.1}, "energy_without_thermal_terms_by_ωB97M-V_kJ_per_mol": -284.3, "centre": "Al6", "centre's_charge": 1.42, "centre's_neighbours": [{"atoms": "Al6–N5", "group": "NH₂(Al), which leaves", "length_ang": 3.081, "bond_order": 0.1, "charge": -1.06, "hydrogen_bonds_accepted": 1}, {"atoms": "Al6–N7", "group": "NH₃", "length_ang": 2.006, "bond_order": 0.37, "charge": -0.81, "hydrogen_bonds_accepted": 0, "angle_from_the_leaving_atom": 67}, {"atoms": "Al6–N8", "group": "NH₃", "length_ang": 2.039, "bond_order": 0.35, "charge": -0.8, "hydrogen_bonds_accepted": 0, "angle_from_the_leaving_atom": 76}, {"atoms": "Al6–N9", "group": "NH₃", "length_ang": 1.997, "bond_order": 0.38, "charge": -0.84, "hydrogen_bonds_accepted": 0, "angle_from_the_leaving_atom": 82}, {"atoms": "Al6–O11", "group": "O(O)", "length_ang": 1.824, "bond_order": 0.56, "charge": -0.65, "hydrogen_bonds_accepted": 1, "angle_from_the_leaving_atom": 84}, {"atoms": "Al6–O14", "group": "OH", "length_ang": 1.783, "bond_order": 0.62, "charge": -0.99, "hydrogen_bonds_accepted": 0, "angle_from_the_leaving_atom": 167}], "other_imaginary_modes_counted_as_real_per_cm": ["56i"]}, "the products' complex"], "barrier_at_25_C_kJ_per_mol": {"ωB97M-V": 57.5, "PBE0-D3(BJ)": 55.2, "r²SCAN-D4": 57.7, "LC-ωPBE-D3(BJ)": 59.8, "ωB97M-V in C-PCM": 67.0}}, "net_reaction": {"about": "That bond's reaction with the neutral reagent, between separate molecules in the continuum with no explicit water, each at 1 mol/L but for water, which is pure. The form of [NH2][Al]([NH2])(<-[NH3])[NH][Al]([NH2])([NH2])<-[NH3] that is used has NH₂(Al) and NH₂(Al)(Al) in place of the named form's NH(Al)(Al) and NH₃(Al), since none was found that is clearly lower by ωB97M-V. Against eight measured equilibria, ωB97M-V's net reactions are 28 kJ/mol (109%) too favourable for the four in which HF replaces a borate's OH, and 6 (47%) off on average for the rest.", "smiles": "OO + [NH2][Al]([NH2])(<-[NH3])[NH][Al]([NH2])([NH2])<-[NH3] >> [NH2][Al]([NH2])(<-[NH3])[O]O + [NH2][Al]([NH2])([NH2])<-[NH3]", "free_energy_at_25_C_kJ_per_mol": {"ωB97M-V": -46.4, "PBE0-D3(BJ)": -35.7, "r²SCAN-D4": -45.3, "LC-ωPBE-D3(BJ)": -39.2, "CCSD(T)": -49.4, "ωB97M-V in C-PCM": -46.5}, "energy_without_thermal_terms_by_ωB97M-V_kJ_per_mol": -30.0}, "other_saddles_or_held_points": {"about": "These are the structures' own B3LYP-D4 energies, with no thermal terms, above the reactants' complex. None is on the paths above.", "list": [{"between": ["intermediate 2", "an intermediate with the bond whole, and a new group other than water on the metal"], "is_a_saddle": true, "energy_kJ_per_mol": 44.0, "changing_bonds_ang": ["N–H 1.38", "O–H 1.15"]}, {"between": ["the reactants' complex", "intermediate 2"], "is_a_saddle": true, "energy_kJ_per_mol": 74.9, "changing_bonds_ang": ["Al–O 3.28", "O–H 1.03", "O–H 1.57"]}, {"between": ["the reactants' complex", "an intermediate with the bond whole, and a new group other than water on the metal"], "is_a_saddle": true, "energy_kJ_per_mol": 75.0, "changing_bonds_ang": ["Al–O 3.14"]}]}, "starts_in_the_search": 10744, "series": ["M(NH₂)₂(NH₃)–NHM(NH₂)₂(NH₃), in which what changes is the element M", "Al(NH₂)₂(NH₃)–NHAl(NH₂)₂(NH₃) with each etchant"], "structures_ang": {"the separate cluster": ["N -0.288 0.144 -3.298", "Al -0.572 0.514 -1.523", "N -0.086 2.144 -0.761", "N -2.333 0.245 -1.113", "N 0.661 -0.712 -0.620", "Al 0.566 -0.879 1.289", "N 1.920 -1.716 2.155", "N -1.065 -1.556 1.669", "N 0.776 1.016 1.747", "H -0.807 0.620 -4.036", "H 0.639 -0.074 -3.661", "H 0.790 2.569 -1.072", "H -0.787 2.887 -0.780", "H -2.863 -0.549 -1.466", "H 1.614 -0.431 -0.881", "H -2.744 0.535 -0.227", "H 0.549 -1.642 -1.037", "H 2.840 -1.302 2.295", "H 2.007 -2.729 2.211", "H -1.889 -1.361 1.104", "H -1.352 -1.898 2.584", "H 0.412 1.588 0.933", "H 0.258 1.290 2.587", "H 1.750 1.297 1.901"], "the reactants' complex": ["N -1.361 2.319 -1.307", "Al 0.258 1.113 -1.851", "N 1.391 2.224 -0.889", "N 1.817 -0.143 -2.321", "N -0.651 -0.325 -0.922", "Al -0.573 -0.399 1.109", "N -0.592 -0.739 3.194", "N -2.388 -1.490 1.060", "N 0.357 -2.252 0.961", "O 2.847 -1.783 -0.269", "O 3.282 -0.900 0.836", "O -0.088 1.274 -3.610", "O -1.631 1.123 1.313", "O 1.059 0.433 1.319", "H -2.216 2.149 -1.844", "H -1.572 2.071 -0.321", "H 2.400 2.206 -1.028", "H 1.131 3.177 -0.639", "H 2.601 0.376 -2.726", "H 2.208 -0.712 -1.526", "H 2.438 -0.392 1.051", "H -1.642 -0.282 -1.175", "H -0.942 -1.645 3.515", "H 0.356 -0.648 3.568", "H -3.169 -0.840 0.932", "H -2.600 -2.019 1.910", "H 1.535 -0.815 -3.039", "H 0.595 -2.674 1.862", "H -0.187 -2.960 0.463", "H -1.155 -0.029 3.669", "H -1.184 3.325 -1.353", "H -2.446 -2.163 0.291", "H -0.817 1.859 -3.849", "H -1.176 1.802 1.827", "H 1.266 -2.154 0.443", "H 1.196 1.138 0.640", "H -0.344 -1.226 -1.296"], "saddle 1": ["N 2.141 0.323 -0.137", "Al 1.144 -1.457 -0.331", "N 1.171 -1.451 1.777", "N 0.291 -3.380 -0.231", "N -0.735 -0.723 -0.157", "Al -1.534 1.074 -0.297", "N -2.129 1.025 1.511", "N -0.263 1.399 -1.883", "N -1.533 3.120 -0.139", "O 0.337 1.443 2.447", "O 0.701 2.184 1.223", "O 0.916 -1.269 -2.176", "O 2.758 -2.395 -0.407", "O -2.947 0.827 -1.400", "H 2.430 0.699 -1.042", "H 3.005 0.204 0.397", "H 2.101 -1.659 2.147", "H 0.910 -0.516 2.129", "H 0.129 -3.737 -1.176", "H -0.605 -3.449 0.258", "H 0.534 -2.116 2.221", "H -1.199 -1.206 -0.932", "H -2.507 0.139 1.851", "H -0.643 1.237 2.232", "H 0.179 0.509 -2.180", "H 0.497 2.058 -1.703", "H 0.924 -4.045 0.219", "H -1.396 3.675 -0.986", "H -2.342 3.510 0.350", "H -2.766 1.752 1.840", "H 1.588 1.078 0.362", "H -0.777 1.772 -2.685", "H 1.724 -1.457 -2.670", "H 3.525 -1.855 -0.634", "H -0.701 3.227 0.471", "H -3.767 0.610 -0.939", "H -1.157 -1.150 0.671"], "intermediate 1": ["N 0.959 1.527 -3.410", "Al 0.668 1.152 -1.347", "N -1.378 1.652 -1.583", "N -0.004 -0.695 -1.984", "N 0.238 0.890 0.587", "Al -0.168 -0.765 1.665", "N -0.495 -2.634 2.650", "N 1.364 -1.765 0.673", "N -1.766 0.025 2.479", "O -2.519 -0.657 0.136", "O -1.335 -1.517 0.279", "O 2.355 0.363 -1.210", "O 1.172 2.935 -1.143", "O 1.095 -0.369 2.996", "H 1.587 2.327 -3.522", "H 0.117 1.750 -3.947", "H -1.585 2.572 -1.187", "H -1.747 1.662 -2.537", "H 0.764 -1.321 -2.233", "H -0.531 -1.134 -1.196", "H 1.090 3.250 -0.234", "H -0.483 1.570 0.841", "H -0.791 -3.376 2.011", "H -1.226 -2.562 3.362", "H 1.071 -2.562 0.103", "H 1.845 -1.102 0.040", "H -0.628 -0.673 -2.793", "H -1.705 1.008 2.749", "H -2.476 -0.236 1.096", "H 0.340 -2.971 3.135", "H 1.405 0.742 -3.890", "H 2.066 -2.118 1.326", "H 2.992 0.946 -0.778", "H -1.936 0.965 -1.054", "H -2.193 -0.458 3.271", "H 0.769 0.324 3.585", "H 1.068 1.252 1.064"], "saddle 2": ["N 2.490 0.551 -1.997", "Al 0.570 -0.415 -1.651", "N 1.544 -1.382 -0.084", "N 1.437 -1.894 -2.919", "N 0.066 1.026 -0.476", "Al -1.177 0.466 2.112", "N -2.606 1.008 0.769", "N -1.485 -1.416 1.415", "N -0.580 2.268 2.391", "O 1.533 0.852 2.699", "O 0.566 -0.200 2.378", "O -0.121 0.308 -3.224", "O -0.854 -1.603 -1.322", "O -2.121 0.145 3.617", "H 3.265 -0.011 -2.362", "H 2.348 1.310 -2.666", "H 1.301 -2.375 -0.047", "H 1.241 -0.973 0.820", "H 0.740 -2.608 -3.140", "H 1.740 -1.501 -3.813", "H -1.618 -1.387 -1.873", "H -0.131 1.905 -0.961", "H -3.351 0.345 0.545", "H -3.043 1.911 0.967", "H -1.284 -1.510 0.392", "H -2.452 -1.717 1.561", "H 2.244 -2.392 -2.534", "H -1.000 2.763 3.180", "H 0.877 1.656 2.651", "H -1.996 1.117 -0.056", "H 2.834 0.990 -1.139", "H -0.900 -2.101 1.899", "H -0.621 1.119 -3.069", "H 2.565 -1.341 -0.100", "H -0.600 2.911 1.600", "H -2.196 0.895 4.221", "H 0.775 1.277 0.214"], "the products' complex": ["N -1.349 -1.924 -0.075", "Al 0.689 -2.232 -0.258", "N 0.448 -4.010 -0.663", "N 2.786 -2.485 -0.488", "N 0.913 -1.587 1.509", "Al -0.990 2.313 -0.046", "N -1.382 1.090 -1.693", "N -0.475 3.306 1.708", "N 0.967 1.618 -0.078", "O -1.456 0.766 1.000", "O -0.622 0.504 2.171", "O 0.712 -0.955 -1.544", "O -0.410 3.716 -1.113", "O -2.741 2.934 -0.013", "H -1.863 -2.048 -0.951", "H -1.784 -2.552 0.605", "H 1.184 -4.686 -0.860", "H -0.452 -4.483 -0.711", "H 3.058 -2.791 -1.427", "H 3.151 -3.189 0.160", "H -0.006 -0.269 1.870", "H 1.874 -1.435 1.821", "H -1.398 1.628 -2.561", "H -2.299 0.645 -1.614", "H 0.397 3.837 1.660", "H -0.366 2.606 2.449", "H 3.311 -1.626 -0.303", "H 1.336 1.440 0.858", "H 1.026 0.720 -0.584", "H -0.689 0.332 -1.808", "H -1.520 -0.955 0.256", "H -1.202 3.960 2.003", "H 1.496 -0.909 -2.104", "H -1.140 4.289 -1.380", "H 1.608 2.270 -0.534", "H -3.315 2.379 0.531", "H 0.503 -2.216 2.206"], "saddle 3": ["N 0.942 1.553 -3.390", "Al 0.669 1.145 -1.332", "N -1.379 1.619 -1.531", "N 0.007 -0.700 -1.978", "N 0.271 0.872 0.614", "Al -0.184 -0.784 1.658", "N -0.499 -2.620 2.666", "N 1.364 -1.788 0.678", "N -1.849 0.010 2.386", "O -2.514 -0.666 0.110", "O -1.325 -1.527 0.264", "O 2.361 0.362 -1.215", "O 1.166 2.929 -1.117", "O 0.992 -0.385 3.062", "H 1.685 2.249 -3.490", "H 0.125 1.939 -3.870", "H -1.599 2.530 -1.122", "H -1.760 1.634 -2.480", "H 0.776 -1.322 -2.234", "H -0.519 -1.145 -1.189", "H 1.086 3.240 -0.207", "H -0.415 1.581 0.886", "H -0.747 -3.383 2.032", "H -1.261 -2.555 3.345", "H 1.075 -2.584 0.104", "H 1.849 -1.125 0.050", "H -0.620 -0.674 -2.785", "H -1.812 0.996 2.648", "H -2.440 -0.227 1.163", "H 0.324 -2.923 3.192", "H 1.236 0.739 -3.934", "H 2.062 -2.142 1.335", "H 3.001 0.949 -0.791", "H -1.916 0.911 -1.001", "H -2.315 -0.474 3.155", "H 1.033 0.560 3.256", "H 1.129 1.203 1.063"], "intermediate 2": ["N 0.944 1.518 -3.398", "Al 0.666 1.147 -1.335", "N -1.365 1.590 -1.532", "N 0.027 -0.720 -1.963", "N 0.265 0.885 0.621", "Al -0.190 -0.797 1.596", "N -0.518 -2.640 2.580", "N 1.379 -1.770 0.645", "N -1.862 0.037 2.458", "O -2.505 -0.565 -0.080", "O -1.369 -1.464 0.270", "O 2.367 0.377 -1.197", "O 1.169 2.932 -1.126", "O 0.906 -0.412 3.060", "H 1.473 2.383 -3.528", "H 0.087 1.620 -3.948", "H -1.609 2.486 -1.104", "H -1.748 1.615 -2.479", "H 0.800 -1.343 -2.206", "H -0.507 -1.154 -1.171", "H 1.090 3.247 -0.217", "H -0.428 1.594 0.878", "H -0.704 -3.400 1.922", "H -1.322 -2.614 3.213", "H 1.109 -2.569 0.067", "H 1.868 -1.100 0.026", "H -0.593 -0.704 -2.774", "H -1.770 0.997 2.795", "H -2.469 0.026 1.607", "H 0.282 -2.926 3.150", "H 1.487 0.777 -3.850", "H 2.069 -2.117 1.315", "H 2.994 0.969 -0.763", "H -1.873 0.834 -1.004", "H -2.320 -0.497 3.199", "H 1.051 0.533 3.193", "H 1.117 1.222 1.078"], "saddle 4": ["N -0.425 2.160 0.366", "Al -0.972 0.628 1.709", "N 1.066 0.408 2.047", "N -3.030 1.121 1.296", "N -0.961 -0.592 0.195", "Al 1.482 -0.918 -1.654", "N 1.513 -2.168 -0.086", "N 0.078 -2.168 -2.445", "N 0.597 0.585 -2.627", "O 2.172 1.730 -0.853", "O 2.252 0.285 -0.519", "O -0.992 1.951 3.058", "O -1.470 -0.757 2.868", "O 2.746 -1.472 -2.783", "H -1.073 2.243 -0.421", "H -0.430 3.070 0.831", "H 1.461 1.184 2.581", "H 1.266 -0.439 2.582", "H -3.450 1.757 1.979", "H -3.592 0.267 1.309", "H -1.408 -0.500 3.796", "H -1.337 -0.169 -0.656", "H 0.628 -1.854 0.357", "H 1.461 -3.173 -0.266", "H -0.811 -2.104 -1.940", "H 0.356 -3.154 -2.424", "H -3.182 1.546 0.378", "H -0.411 0.713 -2.517", "H 0.799 0.617 -3.629", "H 2.282 -2.009 0.568", "H 0.524 2.043 -0.056", "H -0.126 -1.950 -3.425", "H -1.738 1.863 3.665", "H 1.589 0.339 1.151", "H 1.098 1.376 -2.142", "H 3.613 -1.066 -2.652", "H -1.573 -1.395 0.361"]}, "run_times": ["search by a learned potential (OrbMol-v2) plus a model of solvation (37 atoms): 1,184 s on 32 vCPUs (AMD EPYC).", "convergence of saddles, with the descents to their ends, by B3LYP-D4 in C-PCM water, in PySCF, 10 runs (37 atoms): 892 to 1,811 s each on 16 vCPUs (AMD EPYC, Intel Xeon).", "relaxation of the lowest candidates by B3LYP-D4 in C-PCM water, in PySCF, 6 runs (37 atoms): 244 to 1,421 s each on 16 vCPUs (AMD EPYC, Intel Xeon).", "search by a learned potential (OrbMol-v2) plus a model of solvation, 9 runs (13 to 37 atoms): 43 to 2,135 s each on 16 vCPUs (AMD EPYC, Intel Xeon).", "vibrations by B3LYP-D4 in C-PCM water, in PySCF, 8 runs (37 atoms): 1,118 to 1,772 s each on 32 vCPUs (AMD EPYC).", "def2-TZVPD single points in PySCF, in four functionals in SMD water, and in ωB97M-V also in C-PCM and a vacuum, 13 runs (37 atoms): 917 to 1,812 s each on 8 vCPUs (AMD EPYC, Intel Xeon).", "relaxation of the lowest candidates by B3LYP-D4 in C-PCM water, in PySCF, 2 runs (24 atoms): 136 to 383 s each on 8 vCPUs (AMD EPYC, Intel Xeon).", "vibrations by B3LYP-D4 in C-PCM water, in PySCF, 2 runs (24 atoms): 477 to 552 s each on 16 vCPUs (AMD EPYC).", "def2-TZVPD single points in PySCF, in four functionals in SMD water, and in ωB97M-V also in C-PCM and a vacuum, 6 runs (4 to 24 atoms): 22 to 845 s each on 4 vCPUs (AMD EPYC, Intel Xeon).", "relaxation of the lowest candidates by B3LYP-D4 in C-PCM water, in PySCF, 4 runs (4 to 14 atoms): 19 to 194 s each on 4 vCPUs (AMD EPYC, Intel Xeon).", "vibrations by B3LYP-D4 in C-PCM water, in PySCF, 4 runs (4 to 14 atoms): 13 to 328 s each on 4 vCPUs (AMD EPYC, Intel Xeon).", "search by a learned potential (OrbMol-v2) plus a model of solvation (4 atoms): 60 s on 4 vCPUs (AMD EPYC).", "ωB97M-V/def2-QZVPPD single point in SMD water, in PySCF, 8 runs (37 atoms): 369 to 996 s each on 32 vCPUs (AMD EPYC, Intel Xeon).", "ωB97M-V/def2-QZVPPD single point in SMD water, in PySCF (24 atoms): 400 s on 8 vCPUs (Intel Xeon).", "ωB97M-V/def2-QZVPPD single point in SMD water, in PySCF (13 atoms): 65 s on 4 vCPUs (AMD EPYC)."]}